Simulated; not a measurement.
{"material": "amorphous SiO₂/largely crystalline HfO₂ with an oxide layer of 75% Al and 25% Sr", "family": "dipole layers between amorphous silica and largely crystalline hafnia", "design": {"dopant": "Al", "codopant": "Sr", "share": 25}, "added_cations_1e14_per_cm2": {"Al": 5.44, "Sr": 1.81}, "method": "Learned potentials made this structure. NEP89 quenched the two films, and PET-MAD relaxed them, and then, with every mass set to 25 u, melted the middle of the stack at 5000 K, held it at 3200 K for 4.5 ps, cooled it to 1400 K in 9 ps and then to 100 K, and relaxed it. r²SCAN at 500 eV (PAW, Γ point, dipole correction) then relaxed it for up to 12 steps, towards 0.12 eV/Å. Atoms tagged 0 stayed where the potentials put them, and those tagged 2 moved as one body. The undoped stacks' and crystalline oxides' values were calculated beforehand in the DFT code, with the same PAW files. A threshold shift is the vacuum step of a blank, which is the same stack with a layer of HfO₂, less this stack's.", "check_against_measurements": "This method missed its check: for six elements, differences between mean shifts were 0.32 V off, where 0.25 was allowed and predicting no change gives 0.44. That supports a large change's direction, and not its size. The other quantities are unchecked. Measured with Al alone, in other stacks: +40 mV for each 10¹⁴/cm² (Suarez-Segovia et al., IEEE Electron Device Letters), and +0.12 V for 0.56 nm of its oxide (Zheng et al., IEEE Transactions on Electron Devices, 2022). Measured with Sr alone, in other stacks: the most negative of five caps of unknown dose (Kirsch et al., Applied Physics Letters, 2008), whose shifts were 0.25 to 0.6 V in size (Sivasubramani et al., VLSI Symposium 2007).", "limits": "There is no silicon channel, gate metal or fixed charge, and the layer was put at the interface by hand. The potentials have no explicit long-range electrostatics. PET-MAD's energies favour large dipoles more than r²SCAN's do, so it probably exaggerates differences between layers. The slab's free faces can set its gap. The melt's height is fixed by an assumed volume for each oxide, which the added thickness mostly repeats.", "note": "This is one small glass. Its step scatters from glass to glass by 0.6 to 1.2 V, depending on the layer, so only the mean of many is a prediction. A state's shares are as the DFT code divides it among the atoms, and another division would give other shares.", "zero_of_the_shifts": "The blank only adds HfO₂ to HfO₂, which should shift nothing, yet its vacuum step lies 0.26 ± 0.05 V from that of the stack with no layer, for an unknown cause. So the zero of these shifts is unsure by about that much, and those from the blank were mostly more negative than the measured ones. This layer's mean shift is negative from the blank and positive from the stack with no layer, so the calculation doesn't show which way it moves a threshold.", "threshold_shift_of_all_cells_V": {"mean": -0.218, "standard_error": 0.081, "cells": 128, "mean_from_the_stack_with_no_layer": 0.046}, "r2SCAN": {"vacuum_step_hafnia_less_silica_eV": -1.705, "slab_gap_eV": 3.242, "highest_filled_state_shares": {"O": 0.94, "Si": 0.0, "Hf": 0.06, "Al": 0.0, "Sr": 0.0}, "lowest_empty_state_shares": {"O": 0.41, "Si": 0.0, "Hf": 0.59, "Al": 0.0, "Sr": 0.0}, "threshold_shift_V": 0.729, "largest_force_left_eV_per_angstrom": 0.047, "dopants": {"Al": {"effective_coordination_number": 4.05, "oxygen_bond_angstrom": 1.784, "share_of_its_oxygens_on_Si": 0.48, "share_of_its_oxygens_on_Hf": 0.57}, "Sr": {"effective_coordination_number": 6.06, "oxygen_bond_angstrom": 2.649, "share_of_its_oxygens_on_Si": 0.85, "share_of_its_oxygens_on_Hf": 0.31}}, "Si_O_Si_bridges": 40, "oxygens_on_one_Si": 16, "O_O_bonds": 0}, "structure_from_the_learned_potentials": {"cell_angstrom": [10.5, 10.5, 29.0], "elements": "O O O O O O Si O Si Si Si O O O O O Si Si Si O O O O O O Si Si Si O O O Si O O O O Si O O O O Si O O O O Si Si O O Si Si O O Si O O O O O Si Si Si Si O O O Si O O O Si O O Hf O O Hf O Hf O O O Hf O Hf O O O O Hf O Hf Hf Hf Hf O O O O O O Hf O O O Hf O Hf O O O O Hf O O Hf Hf O O O Hf O O Hf O Hf O O O Hf Hf O O O Hf Hf O O O O Hf O O Al Al O Al Al O O O O O O O Al O Sr Sr O Al O", "tags": "1011100110110100010100100110001000010111100100001000111100111110010101012111221222212211122121112112112221111211222212122112211221112212211122211111111111111111111", "positions_angstrom": [[7.836, 2.58, 10.11], [5.072, 6.774, 6.663], [5.753, 4.106, 9.906], [7.816, 4.431, 11.761], [0.485, 8.162, 12.143], [7.881, 7.636, 6.326], [1.552, 8.604, 6.668], [4.988, 10.053, 12.32], [4.514, 5.171, 9.829], [4.148, 9.952, 6.501], [8.792, 0.18, 14.123], [5.254, 6.552, 10.325], [2.979, 3.093, 6.57], [2.222, 3.694, 13.175], [3.766, 5.393, 8.393], [9.77, 1.144, 8.758], [4.413, 2.364, 6.802], [5.481, 3.686, 13.693], [8.202, 1.289, 9.161], [3.372, 4.648, 10.855], [1.189, 4.68, 8.152], [5.832, 3.13, 6.494], [5.929, 9.056, 15.46], [2.469, 7.542, 7.533], [9.342, 5.638, 5.605], [1.258, 8.348, 10.755], [7.489, 8.722, 15.821], [9.357, 4.074, 6.051], [6.7, 7.83, 8.517], [0.802, 9.751, 7.532], [1.071, 6.905, 9.913], [0.252, 5.694, 9.013], [4.373, 0.968, 5.953], [9.897, 6.681, 8.012], [2.63, 5.498, 6.07], [8.037, 6.572, 10.382], [3.447, 0.871, 8.955], [6.784, 4.218, 14.541], [0.689, 9.703, 10.025], [5.968, 2.888, 12.297], [9.815, 5.685, 12.478], [7.42, 2.819, 6.774], [1.883, 1.278, 8.772], [4.608, 5.012, 13.13], [0.444, 3.66, 5.963], [4.423, 2.023, 8.39], [1.805, 4.212, 6.695], [0.62, 0.262, 8.771], [8.472, 9.15, 14.589], [3.784, 10.035, 8.093], [9.432, 7.019, 6.472], [6.34, 7.835, 6.94], [7.638, 7.128, 16.179], [9.886, 4.822, 10.036], [6.667, 7.402, 10.096], [2.86, 8.796, 11.164], [8.34, 2.939, 5.365], [7.462, 1.465, 7.707], [2.405, 0.378, 12.736], [3.73, 0.774, 10.51], [3.077, 4.845, 12.446], [8.912, 5.473, 11.161], [3.498, 10.244, 11.713], [3.541, 6.37, 7.118], [8.438, 3.956, 7.449], [7.494, 0.128, 10.042], [2.795, 9.296, 5.796], [6.778, 3.434, 10.973], [5.598, 9.187, 6.376], [8.607, 1.209, 15.436], [0.24, 7.899, 5.929], [1.447, 0.186, 14.036], [7.778, 2.998, 21.616], [10.148, 2.757, 17.81], [8.894, 7.633, 18.215], [9.555, 8.565, 19.906], [7.777, 9.999, 21.617], [3.939, 1.244, 22.114], [0.651, 6.412, 14.73], [1.274, 6.493, 23.209], [7.821, 1.246, 23.574], [10.306, 6.495, 21.815], [10.305, 2.995, 21.817], [5.567, 2.517, 18.785], [2.568, 4.744, 23.585], [1.274, 2.993, 23.209], [5.028, 7.586, 17.697], [1.74, 1.267, 19.224], [5.965, 4.366, 19.745], [7.821, 4.745, 23.572], [6.528, 2.992, 23.203], [0.017, 0.078, 17.749], [9.191, 4.744, 22.101], [0.353, 2.815, 19.697], [0.435, 4.621, 17.138], [6.202, 9.952, 19.988], [0.128, 1.243, 23.63], [9.589, 1.154, 20.016], [1.668, 9.249, 14.666], [5.382, 1.242, 23.635], [9.194, 4.677, 16.118], [7.822, 0.446, 12.858], [1.274, 9.992, 23.21], [0.127, 4.744, 23.631], [2.528, 6.497, 21.628], [7.53, 5.951, 18.443], [1.39, 7.726, 15.905], [9.248, 4.268, 20.022], [2.489, 1.174, 17.311], [10.304, 9.993, 21.818], [7.07, 8.311, 19.288], [4.041, 2.294, 17.594], [5.052, 9.993, 21.822], [6.528, 6.492, 23.203], [2.569, 1.247, 23.586], [5.381, 8.242, 23.634], [1.758, 6.426, 19.384], [9.191, 1.244, 22.102], [10.344, 6.194, 18.546], [2.526, 2.998, 21.626], [7.779, 6.497, 21.616], [5.662, 6.751, 19.417], [5.194, 5.114, 16.744], [2.569, 8.246, 23.583], [3.94, 8.243, 22.112], [4.749, 8.426, 20.152], [8.78, 1.026, 17.48], [5.381, 4.743, 23.634], [7.82, 8.245, 23.571], [1.45, 4.319, 19.058], [0.545, 9.97, 19.598], [7.144, 5.092, 16.431], [0.127, 8.242, 23.631], [5.052, 2.993, 21.822], [8.054, 9.519, 17.136], [6.528, 9.992, 23.204], [9.192, 8.243, 22.101], [10.299, 8.116, 16.897], [4.863, 1.126, 20.052], [3.443, 10.018, 17.065], [5.053, 6.492, 21.82], [3.939, 4.743, 22.113], [2.526, 9.999, 21.627], [3.756, 5.961, 19.128], [0.682, 6.671, 13.011], [2.692, 2.969, 14.715], [3.576, 7.473, 15.677], [4.526, 8.755, 16.484], [6.782, 10.17, 11.623], [2.022, 1.311, 15.129], [6.622, 8.439, 11.313], [10.369, 0.496, 13.704], [1.812, 3.654, 16.076], [1.724, 8.396, 19.338], [2.068, 6.216, 17.272], [6.971, 0.895, 18.657], [3.903, 6.23, 17.145], [2.396, 6.287, 12.65], [4.605, 7.648, 13.16], [9.158, 3.636, 13.952], [4.433, 2.844, 14.552], [7.701, 4.374, 19.256], [7.329, 3.342, 17.797]]}, "structure_after_r2SCAN": {"cell_angstrom": [10.5, 10.5, 29.0], "elements": "O O O O O O Si O Si Si Si O O O O O Si Si Si O O O O O O Si Si Si O O O Si O O O O Si O O O O Si O O O O Si Si O O Si Si O O Si O O O O O Si Si Si Si O O O Si O O O Si O O Hf O O Hf O Hf O O O Hf O Hf O O O O Hf O Hf Hf Hf Hf O O O O O O Hf O O O Hf O Hf O O O O Hf O O Hf Hf O O O Hf O O Hf O Hf O O O Hf Hf O O O Hf Hf O O O O Hf O O Al Al O Al Al O O O O O O O Al O Sr Sr O Al O", "tags": "1011100110110100010100100110001000010111100100001000111100111110010101012111221222212211122121112112112221111211222212122112211221112212211122211111111111111111111", "positions_angstrom": [[7.945, 2.605, 10.072], [5.072, 6.774, 6.663], [5.828, 4.08, 9.71], [7.727, 4.448, 11.674], [0.516, 8.057, 12.097], [7.881, 7.636, 6.326], [1.552, 8.604, 6.668], [4.966, 9.972, 12.287], [4.564, 5.11, 9.771], [4.148, 9.952, 6.501], [8.781, -0.011, 13.982], [5.296, 6.475, 10.34], [2.979, 3.093, 6.57], [2.212, 3.488, 12.987], [3.766, 5.393, 8.393], [9.77, 1.144, 8.758], [4.413, 2.364, 6.802], [5.466, 3.415, 13.494], [8.202, 1.289, 9.161], [3.452, 4.485, 10.757], [1.189, 4.68, 8.152], [5.832, 3.13, 6.494], [5.965, 8.778, 15.186], [2.469, 7.542, 7.533], [9.342, 5.638, 5.605], [1.272, 8.305, 10.712], [7.519, 8.441, 15.565], [9.357, 4.074, 6.051], [6.7, 7.83, 8.517], [0.802, 9.751, 7.532], [1.093, 6.872, 9.873], [0.252, 5.694, 9.013], [4.373, 0.968, 5.953], [9.897, 6.681, 8.012], [2.63, 5.498, 6.07], [8.075, 6.588, 10.342], [3.447, 0.871, 8.955], [6.814, 3.843, 14.304], [0.701, 9.683, 10.016], [5.94, 2.725, 12.043], [9.798, 5.584, 12.425], [7.42, 2.819, 6.774], [1.883, 1.278, 8.772], [4.602, 4.788, 13.055], [0.444, 3.66, 5.963], [4.423, 2.023, 8.39], [1.805, 4.212, 6.695], [0.62, 0.262, 8.771], [8.488, 8.932, 14.341], [3.784, 10.035, 8.093], [9.432, 7.019, 6.472], [6.34, 7.835, 6.94], [7.672, 6.837, 15.869], [9.869, 4.795, 9.996], [6.681, 7.372, 10.078], [2.888, 8.71, 11.072], [8.34, 2.939, 5.365], [7.462, 1.465, 7.707], [2.338, 0.266, 12.584], [3.768, 0.73, 10.49], [3.087, 4.666, 12.332], [8.886, 5.443, 11.115], [3.502, 10.154, 11.643], [3.541, 6.37, 7.118], [8.438, 3.956, 7.449], [7.441, 0.154, 10.024], [2.795, 9.296, 5.796], [6.786, 3.409, 10.831], [5.598, 9.187, 6.376], [8.618, 0.97, 15.3], [0.24, 7.899, 5.929], [1.407, -0.027, 13.873], [7.796, 2.629, 21.253], [10.211, 2.46, 17.496], [8.902, 7.296, 17.924], [9.614, 8.216, 19.584], [7.796, 9.63, 21.254], [3.957, 0.875, 21.75], [0.725, 6.195, 14.605], [1.292, 6.124, 22.846], [7.84, 0.877, 23.21], [10.324, 6.126, 21.452], [10.323, 2.626, 21.454], [5.588, 2.191, 18.522], [2.587, 4.375, 23.222], [1.292, 2.624, 22.846], [5.08, 7.275, 17.396], [1.782, 0.938, 18.972], [5.999, 4.061, 19.449], [7.839, 4.377, 23.209], [6.547, 2.624, 22.84], [0.109, -0.217, 17.432], [9.21, 4.376, 21.738], [0.416, 2.492, 19.372], [0.445, 4.348, 16.81], [6.183, 9.582, 19.632], [0.146, 0.875, 23.266], [9.581, 0.816, 19.626], [1.658, 9.036, 14.478], [5.4, 0.874, 23.271], [9.22, 4.363, 15.774], [7.789, 0.399, 12.783], [1.293, 9.624, 22.846], [0.145, 4.376, 23.268], [2.546, 6.128, 21.264], [7.565, 5.604, 18.119], [1.439, 7.528, 15.756], [9.276, 3.937, 19.686], [2.53, 0.888, 17.058], [10.322, 9.624, 21.455], [7.1, 7.94, 19.026], [4.079, 2.021, 17.314], [5.07, 9.625, 21.458], [6.546, 6.124, 22.839], [2.587, 0.878, 23.223], [5.399, 7.874, 23.271], [1.806, 6.086, 19.064], [9.21, 0.875, 21.738], [10.375, 5.863, 18.213], [2.545, 2.629, 21.263], [7.797, 6.129, 21.253], [5.69, 6.377, 19.106], [5.234, 4.838, 16.394], [2.587, 7.877, 23.22], [3.959, 7.874, 21.749], [4.733, 8.054, 19.809], [8.834, 0.731, 17.312], [5.399, 4.375, 23.271], [7.839, 7.876, 23.208], [1.482, 4.011, 18.775], [0.61, 9.616, 19.261], [7.186, 4.78, 16.129], [0.145, 7.874, 23.268], [5.07, 2.625, 21.458], [8.06, 9.215, 16.904], [6.547, 9.624, 22.84], [9.21, 7.875, 21.738], [10.287, 7.862, 16.651], [4.812, 0.761, 19.709], [3.488, 9.736, 16.806], [5.071, 6.124, 21.457], [3.957, 4.374, 21.75], [2.545, 9.631, 21.264], [3.795, 5.61, 18.8], [0.712, 6.523, 12.904], [2.71, 2.704, 14.486], [3.612, 7.226, 15.398], [4.574, 8.478, 16.223], [6.721, 10.144, 11.58], [1.999, 1.077, 14.963], [6.62, 8.413, 11.279], [10.346, 0.32, 13.535], [1.889, 3.426, 15.835], [1.778, 8.065, 18.93], [2.122, 5.928, 16.987], [6.958, 0.574, 18.398], [3.945, 5.938, 16.815], [2.412, 6.112, 12.5], [4.638, 7.48, 12.985], [9.161, 3.285, 13.649], [4.433, 2.488, 14.277], [7.728, 4.038, 18.938], [7.359, 3.0, 17.504]]}, "run_times": ["melt and quench of 2 cells with the learned potential PET-MAD, 64 runs (163 atoms): 3,071 to 5,896 s each on 4 vCPUs (AMD EPYC, Intel Xeon).", "r²SCAN relaxation, 128 runs (163 atoms): 116 to 960 s each on 16 vCPUs (AMD EPYC, Intel Xeon).", "HSE06 single point, 4 runs (163 atoms): 497 to 855 s each on 16 vCPUs (AMD EPYC, Intel Xeon)."]}